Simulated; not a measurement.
{"formula": "AgBiSe2", "space_group": "R-3m", "property": "refractive index and optical absorption", "method": {"name": "r²SCAN with spin–orbit coupling, by independent particles, with the shift that would give HSE06's gap without the coupling, and without excitons, local fields or phonons", "program": "dft", "known_error": "In our tests it missed 15 measured gaps of compounds of Tl, Pb or Bi by 0.4 eV on average, mostly too low, and eight refractive indices were 4% too high."}, "notes": ["Each transition is smeared by 0.1 eV, which limits how well an onset is placed.", "The remaining notes are on the crystal's structure and ground state.", "A measured crystal that otherwise matches it is reported with a distortion to a lower symmetry, which the calculated one lacks.", "r²SCAN puts Cu's and Ag's filled d levels too high, so such a compound's gap is typically 0.6 to 1.1 eV too narrow, and can close.", "With spin–orbit coupling a gap in r²SCAN is usually too narrow, so it needn't be nearer the real one than the gap without."], "caution": "Some of these results are doubtful; see the notes after them.", "structure": {"cell": {"a": 4.171, "c": 19.793}, "sites": [["Ag", "3a", 0, 0, 0], ["Bi", "3b", 0, 0, 0.5], ["Se", "6c", 0, 0, 0.2538]], "relaxed_in": "r²SCAN", "starting_structure": "a calculated one from the Materials Project"}, "values": {"refractive_index_at_long_wavelengths": 4.71, "electronic_permittivity": 22.2, "refractive_index_at_589_nm": 5.99, "refractive_index_at_589_nm_by_polarisation": {"across c": 5.86, "along c": 6.26}, "birefringence_at_long_wavelengths": 0.284, "birefringence_at_589_nm": 0.402, "abbe_number": null, "onset_of_direct_absorption_at_1_per_μm_eV": 1.0, "onset_above_band_gap_eV": 0.55, "onset_of_direct_absorption_at_10_per_μm_eV": 1.33, "direct_absorption_at_589_nm_per_μm": 81, "efficiency_of_an_ideal_solar_cell_0.5_μm_thick_by_direct_absorption_percent": 8.5}, "measured": ["The measured band gap is 0.6 eV, at an unstated temperature, for the crystal whose published structure has space group P-3m1 (quoted by Feng et al., Physical Review B, 2019).", "A measured gap includes the effects of vibrations and of spin–orbit coupling, which usually narrow it, and an optical one is lower again by the exciton's binding. Where the gap is indirect, a value that isn't said to be direct or indirect may be the lowest direct gap."], "ground_state": {"method": "r²SCAN", "program": "dft", "energy_above_hull_meV_per_atom": 0, "magnetic_order": "none"}, "notes_on_the_results": {"notes": ["Every transition is moved up by 0.21 eV, which without the coupling would make the least direct gap 1.39 eV, as in HSE06. The coupling narrows r²SCAN's least direct gap by 0.39 eV, to 0.80 eV, which the shift makes 1.00 eV. It narrows r²SCAN's band gap by 0.27 eV, and the same change turns the 0.72 eV in HSE06 into 0.45 eV.", "All polarisations reach 1 per μm together, at 1.00 eV.", "Up to 8 eV, the mean ε₂, smoothed, has peaks of 43 at 2.2 eV and 22 at 3.4 eV.", "Light of 589 nm lies above the direct gap, so the index there is the real part of a complex one, which we haven't tested and which can change fast with the wavelength. The mean index doesn't rise from 656 nm to 486, where it is 6.14 and 3.44, so it has no Abbe number.", "Sunlight (AM1.5G) offers 66.8 mA/cm² above the band gap of 0.45 eV, of which a film 500 nm thick on a mirror, with no reflection at its front, absorbs 47.9. With only the radiative loss of a perfect absorber with that gap, a film's efficiency would be 8.5%. That counts only direct absorption. With so indirect a gap a real film also absorbs with a phonon's help, as silicon does, and could be far more efficient.", "Without the coupling, by the same functional and shift, absorption would reach 1 per μm at 1.42 eV, which is 0.70 eV above its band gap of 0.72 eV; the spread between polarisations would be 0.29 eV; at 589 nm the absorption would be 23 per μm and the index 6.13; a film's efficiency would be 11.9%.", "The remaining notes are on the crystal's structure and ground state.", "Learned potentials relaxed some other structures of this formula and put them higher, and DFT didn't calculate them, so one may still be lower."]}, "run_times": {"this_property": ["HSE06 single point with band energies (4 atoms, 196 k-points, bands at 7 k-points): 81 s on 16 vCPUs (AMD EPYC).", "HSE06 single point (4 atoms, 196 k-points): 19 s on 16 vCPUs (Intel Xeon).", "r²SCAN+SOC single point with band energies (4 atoms, 196 k-points, with a search for the band edges): 22 s on 16 vCPUs (AMD EPYC).", "r²SCAN+SOC ground state and band symmetries (4 atoms, 6×6×6 k-mesh): 15 s on 16 vCPUs (AMD EPYC).", "r²SCAN+SOC single point with independent-particle optics (4 atoms, 256 k-points, 6,912-point k-mesh for the optics, 38 empty bands): 8.9 min on 16 vCPUs (Intel Xeon).", "r²SCAN single point with independent-particle optics (4 atoms, 256 k-points, 6,912-point k-mesh for the optics, 19 empty bands): 38 s on 16 vCPUs (AMD EPYC).", "r²SCAN single point with independent-particle optics (4 atoms, 392 k-points, 19 empty bands): 4.2 min on 4 vCPUs (Intel Xeon).", "Together these used 3.4 vCPU-hours."]}}